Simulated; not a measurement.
{"formula": "Mg2ZnMoO6", "space_group": "R3", "property": "dielectric response", "method": {"name": "r²SCAN perturbation theory, at 0 K", "program": "dft", "known_error": "In our tests against measurements, in r²SCAN, electronic permittivities under 5, in transition metals' compounds, were typically 10% off (4 crystals), and static ones under 20 were 4% off (85, mostly measured at room temperature)."}, "notes": ["The indices and the reflectance, at normal incidence, hold well below the gap and above the vibrations, and the polarisability is by Clausius and Mossotti's relation. A single permittivity is a mean over directions, and the single index and the reflectance follow from the mean electronic permittivity. The principal indices are listed lowest first, and the birefringence is their spread.", "Tensors have x along a and y in the plane of a and b, and a Born tensor is that of the atom at its site's listed position, with a row for each direction of the field. An element's sites are numbered in the structure's order.", "The listed frequencies are harmonic, at Γ and transverse, with each degenerate set given once. Stability away from Γ wasn't calculated.", "The static permittivity is for a cell that keeps its shape, so it leaves out any part from a piezoelectric strain.", "The remaining notes are on the crystal's structure and ground state.", "The gap in r²SCAN is typically 20 to 30% too narrow, by our tests."], "values": {"static_permittivity": 15.2, "electronic_permittivity": 4.31, "ionic_permittivity": 10.9, "refractive_index": 2.08, "principal_refractive_indices": [1.964, 2.13, 2.13], "birefringence": 0.165, "reflectance_below_the_gap": 0.122, "electronic_polarisability_Å3_per_formula_unit": 13.6, "static_permittivity_tensor": [[14.1, 0, 0], [0, 14.1, 0], [0, 0, 17.3]], "electronic_permittivity_tensor": [[4.53, 0, 0], [0, 4.53, 0], [0, 0, 3.86]], "born_charges_e": [{"site": "Mg1", "mean": 2.03, "tensor": [[2.43, 0.23, 0], [-0.23, 2.43, 0], [0, 0, 1.23]]}, {"site": "Mg2", "mean": 2.29, "tensor": [[2.05, -0.49, 0], [0.49, 2.05, 0], [0, 0, 2.79]]}, {"site": "Zn", "mean": 2.3, "tensor": [[2.5, 0.43, 0], [-0.43, 2.5, 0], [0, 0, 1.9]]}, {"site": "Mo", "mean": 5.88, "tensor": [[6.5, -0.61, 0], [0.61, 6.5, 0], [0, 0, 4.65]]}, {"site": "O1", "mean": -2.03, "tensor": [[-1.68, -0.75, -0.44], [-0.89, -2.79, -0.57], [-0.59, -0.92, -1.62]]}, {"site": "O2", "mean": -2.14, "tensor": [[-2.84, 0.02, 0.82], [-0.14, -1.67, 0.27], [0.58, 0.09, -1.9]]}], "infrared_active_frequencies_cm-1": [87, 186, 222, 225, 282, 304, 309, 361, 372, 385, 424, 451, 459, 545, 610, 617, 712, 812], "permittivity_that_each_adds": [2.77, 0.98, 0.07, 1.46, 0.34, 0.41, 0.16, 0.9, 0.74, 0.14, 0.65, 0.03, 1.2, 0.15, 0.05, 0.12, 0.62, 0.06], "other_optical_frequencies_cm-1": [], "highest_polar_longitudinal_frequency_cm-1": 844}, "structure": {"cell": {"a": 5.165, "c": 14.15}, "sites": [["Mg", "3a", 0, 0, 0], ["Mg", "3a", 0, 0, 0.4951], ["Zn", "3a", 0, 0, 0.7503], ["Mo", "3a", 0, 0, 0.2918], ["O", "9b", 0.021, 0.3426, 0.9049], ["O", "9b", 0.0477, 0.6746, 0.0602]], "relaxed_in": "r²SCAN", "starting_structure": "a calculated one from the Alexandria database"}, "ground_state": {"method": "r²SCAN", "program": "dft", "energy_above_hull_meV_per_atom": 47, "magnetic_order": "none"}, "notes_on_the_results": {"notes": ["Of the 10.9 that the ions add to the mean permittivity, 2.77 comes from the vibration at 87 cm⁻¹ (kinetic energy 75% Zn and 18% O), 1.46 from that at 225 cm⁻¹ (39% O, 33% Mo and 19% Mg) and 1.20 from that at 459 cm⁻¹ (79% O and 20% Mg). The polar vibrations' mean frequency, weighted by what each adds and taken over inverse squares, is 154 cm⁻¹.", "The lowest optical vibration's kinetic energy is 75% Zn and 18% O, and the highest one's 98% O."]}, "run_times": {"this_property": ["r²SCAN DFPT Γ-point phonons, permittivity and Born charges with their ground state (10 atoms, 162 k-points, further k-points of its own for the field's response): 41 s on 16 vCPUs (Intel Xeon)."]}}